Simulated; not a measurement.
{"formula": "La3Co2B2N3", "space_group": "I4/mmm", "property": "surface energy and work function", "of": {"face": "(1 1 0)", "termination": "half a plane of Co, with La3B2N3 at 1.32 Å beneath it as cut"}, "method": {"name": "r²SCAN on a slab", "program": "dft", "known_error": "In our r²SCAN tests, work functions were 0.2 eV too low on average and up to 0.7 (37 faces of 16 crystals), and five elements' mean surface energies within 21% of measurement; compounds' are untested."}, "notes": ["The slab has no spin, so any moment that Co would take up at the face is left out.", "The surface stress is rough: in our test on one face of a metal, it went from 0.8 to 1.9 N/m with the mesh and the thickness.", "The cut leaves half of one plane on each side, and a face that ends in a whole plane can have very different values.", "The cut breaks 18.9 La–La (3.72 to 3.74 Å), 11.4 La–N (2.63 to 2.64 Å), 7.6 Co–B (2.11 Å), 7.6 La–Co (3.00 Å) and 3.8 Co–Co (2.63 Å) bonds per nm², besides 7.6 La–B (2.97 Å) contacts, for the two new faces together.", "The slab is bare and stoichiometric. A learned potential (PET-OMat) chose its cut and starting positions, from which r²SCAN relaxed it. A reconstruction may have been missed, and no other thickness was tried.", "The remaining notes are on the crystal's structure and ground state.", "r²SCAN puts the magnetic metals Cr, Fe and Co too low in energy beside many of their compounds, so this crystal's energy above the hull may be too high."], "structure": {"cell": {"a": 3.725, "c": 20.061}, "sites": [["La", "2a", 0, 0, 0], ["La", "4e", 0, 0, 0.3674], ["Co", "4d", 0, 0.5, 0.25], ["B", "4e", 0, 0, 0.2011], ["N", "2b", 0, 0, 0.5], ["N", "4e", 0, 0, 0.1271]], "relaxed_in": "r²SCAN", "starting_structure": "a calculated one from the Alexandria database", "slab": {"atoms": 80, "thickness_A": 10.5, "surface_cell": {"a": 5.27, "b": 20.06, "gamma": 90.0}}}, "values": {"surface_energy_J_per_m2": 1.15, "work_function_eV": 2.44, "tensile_surface_stress_averaged_over_directions_N_per_m": 2.2, "outer_atoms_move_out_from_slab_middle_A": {"Co": -0.27}}, "ground_state": {"method": "r²SCAN", "program": "dft", "energy_above_hull_meV_per_atom": 23, "magnetic_order": "none"}, "notes_on_the_results": {"notes": ["Another cut of this face gives 1.24 J/m², as the mean of its two sides."]}, "run_times": {"this_property": ["The learned potential PET-OMat, first guess at the structure, which DFT may not use (10 atoms): 10 s on 4 vCPUs (Intel Xeon).", "The learned potential PET-OMat, screening and relaxations of candidate slabs, 3 runs (at most 112 atoms): from 2.0 min (1 face) to 6.0 min (13 faces) on 16 vCPUs (AMD EPYC), summing to 10 min.", "r²SCAN relaxation in a fixed cell, 5 runs (cell with vacuum): from 22 s (20 atoms, 100 k-points, 5 steps) to 3.6 min (60 atoms, 20 k-points, 5 steps) on 16 vCPUs (Intel Xeon), summing to 10 min.", "r²SCAN single point, 10 runs: from 29 s (20 atoms, 225 k-points, cell with vacuum) to 3.8 min (80 atoms, 33 k-points, cell with vacuum) on 16 vCPUs (Intel Xeon), summing to 16 min.", "Together these used 9.8 vCPU-hours.", "These runs were for 5 cuts of its faces together."]}}